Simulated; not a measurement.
{"formula": "Y4Ni3Pd", "space_group": "Pm", "property": "electric field gradients and quadrupole couplings", "method": {"name": "r²SCAN", "program": "our DFT code", "known_error": "In our tests on 74 crystals, 83 quadrupole couplings of various elements lay typically 10% from the measured ones, and within 25% four times in five, though small ones can be far off."}, "notes": ["The gradients are for atoms at rest. Vzz is the tensor's principal value of largest size. A coupling is the size of eQVzz/h, for the isotope's tabulated quadrupole moment Q (Stone, IAEA, INDC(NDS)-0833, 2021). A site's number counts its element's sites in the structure's order.", "The gradient at Pd is what is left of large parts that cancel. In our repeats of gradients over 0.3 × 10²¹ V/m² that passed our other checks, our DFT code's and VASP's sizes differed by over a quarter at 3 of 36 sites of Pd and 12 of 55 of Pt."], "caution": "Some of these results are doubtful; see the notes after them.", "values": {"sites": {"Y1": {"Vzz_1e21_V_per_m2": -4.15, "asymmetry": 0.89}, "Y2": {"Vzz_1e21_V_per_m2": -4.52, "asymmetry": 0.6}, "Y3": {"Vzz_1e21_V_per_m2": -4.8, "asymmetry": 0.54}, "Y4": {"Vzz_1e21_V_per_m2": -4.6, "asymmetry": 0.86}, "Ni1": {"Vzz_1e21_V_per_m2": -3.04, "asymmetry": 0.82, "Vzz_axis": "along b", "isotope": "61Ni", "quadrupole_coupling_size_MHz": 11.9, "highest_NQR_line_MHz": 6.59}, "Ni2": {"Vzz_1e21_V_per_m2": 2.82, "asymmetry": 0.37, "Vzz_axis": "at 86° to its shortest bond (to Pd)", "isotope": "61Ni", "quadrupole_coupling_size_MHz": 11.1, "highest_NQR_line_MHz": 5.65}, "Ni3": {"Vzz_1e21_V_per_m2": 3.4, "asymmetry": 0.84, "Vzz_axis": "at 88° to its shortest bond (to Ni)", "isotope": "61Ni", "quadrupole_coupling_size_MHz": 13.3, "highest_NQR_line_MHz": 7.41}, "Pd": {"Vzz_1e21_V_per_m2": 5.78, "asymmetry": 0.9, "isotope": "105Pd", "quadrupole_coupling_size_MHz": 92.3, "highest_NQR_line_MHz": 24.8}}}, "structure": {"cell": {"a": 5.505, "b": 4.211, "c": 7.131, "beta": 90.02}, "sites": [["Y", "1a", 0, 0, 0], ["Y", "1a", 0.2348, 0, 0.5148], ["Y", "1b", 0.5016, 0.5, 0.1438], ["Y", "1b", 0.7268, 0.5, 0.6473], ["Ni", "1a", 0.4869, 0, 0.8631], ["Ni", "1a", 0.7261, 0, 0.3685], ["Ni", "1b", 0.2466, 0.5, 0.7953], ["Pd", "1b", 0.0006, 0.5, 0.2881]], "relaxed_in": "r²SCAN", "starting_structure": "a calculated one from the Open Quantum Materials Database"}, "ground_state": {"method": "r²SCAN", "program": "our DFT code", "energy_above_hull_meV_per_atom": 13, "magnetic_order": "none"}, "notes_on_the_results": {"notes": ["By Löwdin's projections, Ni1's d orbitals hold 8.91 electrons, and dxy + dx²−y² − (dxz + dyz)/2 − dz² is +0.03, with z along the axis of Vzz; Ni2's d orbitals hold 8.93 electrons, and dxy + dx²−y² − (dxz + dyz)/2 − dz² is −0.02, with z along the axis of Vzz; Ni3's d orbitals hold 8.91 electrons, and dxy + dx²−y² − (dxz + dyz)/2 − dz² is −0.04, with z along the axis of Vzz. These counts move charge from anions to cations, so they compare only between sites with like neighbours, and to about 0.03 electron. A positive imbalance makes Vzz more positive, but uneven p orbitals, which aren't counted, often outweigh it.", "The gradient at Ni1, Ni2 and Ni3 is less sure than the known error says. In our repeats of gradients over 0.3 × 10²¹ V/m² that passed our other checks, our DFT code's and VASP's sizes differed by over a quarter at 17 of 48 sites of Ni and 12 of 44 of Ir, against 4% of all others.", "At Y1, Y2, Y3, Y4 and Pd, a coarser mesh of k-points may change the gradient by up to a quarter, or by 0.04 × 10²¹ V/m² where it is small.", "Where the asymmetry is near 1, Vzz's sign and axis say little."]}, "run_times": {"this_property": ["Our DFT code, r²SCAN single point with electric field gradients, 2 runs (8 atoms): 40 s (1,134 k-points) and 1.7 min (2,430 k-points) on 16 vCPUs (AMD EPYC).", "Our DFT code, r²SCAN single point (8 atoms, 540 k-points): 26 s on 16 vCPUs (AMD EPYC).", "Together these used 45 vCPU-minutes."]}}